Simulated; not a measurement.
{"formula": "Sc3IrC4", "space_group": "Immm", "property": "Seebeck coefficient against doping and temperature", "of": {"carriers": "holes"}, "method": {"name": "Boltzmann equation at a constant relaxation time, on r²SCAN's bands with spin–orbit coupling", "program": "The DFT code and BoltzTraP2 26.3.1", "known_error": "In our tests on six undoped semimetals at 300 K, it had the wrong sign in four, and missed the measured coefficients by 9 to 177 μV/K. In later tests with the DFT code on ScAs and WSi₂, whose bands overlap by over 1 eV, it had the right signs, and missed their small coefficients by up to 7 μV/K. Our only test on a doped crystal whose bands overlap by over 0.1 eV in r²SCAN was Cu₃SbSe₄, which is really a semiconductor, and there it missed measured coefficients by up to 340 μV/K."}, "notes": ["Each mass is that of one parabolic band with as many holes and the same conductivity or Seebeck coefficient. Those are of the holes alone, and count the undoped crystal's own among them.", "The values without an axis are for grains of all orientations side by side.", "While one sign of carrier conducts, the coefficient depends on how the relaxation time changes with energy, and not on its length. The second set of values has scattering in proportion to the density of states, which in doped crystals missed measurements by more, nearly always falling short, and sometimes had the wrong sign. Among undoped semimetals it had the measured sign in CoSi, NbP, NbAs, TaAs and ScAs, but on r²SCAN's bands not in Fe₂VAl.", "Doping only moves the Fermi level in the static crystal's bands, which is crude at 10²¹ per cm³. Phonon drag and polarons are left out, and whether the crystal can be so doped or so heated isn't calculated.", "The remaining notes are on the crystal's structure and ground state.", "A measured crystal that otherwise matches it is reported with a distortion to a lower symmetry, which the calculated one lacks."], "caution": "Some of these results are doubtful; see the notes after them.", "structure": {"cell": {"a": 3.447, "b": 4.432, "c": 12.187}, "sites": [["Sc", "2a", 0, 0, 0], ["Sc", "4j", 0.5, 0, 0.3094], ["Ir", "2c", 0.5, 0.5, 0], ["C", "8l", 0, 0.3364, 0.3722]], "relaxed_in": "r²SCAN", "starting_structure": "a calculated one from the Materials Project"}, "values": {"net_doping_per_cm3": [1e+18, 1e+19, 1e+20, 1e+21], "seebeck_coefficient_microvolt_per_K": {"300 K": [8, 8, 8, 7], "600 K": [15, 15, 15, 13], "900 K": [20, 20, 20, 18]}, "seebeck_coefficient_with_scattering_by_density_of_states_microvolt_per_K": {"300 K": [18, 18, 17, 14], "600 K": [28, 28, 28, 25], "900 K": [32, 32, 32, 29]}, "seebeck_coefficient_by_axis_microvolt_per_K": {"a": {"300 K": [3, 3, 3, 4], "600 K": [5, 5, 6, 6], "900 K": [7, 7, 7, 7]}, "b": {"300 K": [12, 12, 11, 9], "600 K": [23, 23, 23, 19], "900 K": [31, 31, 31, 26]}, "c": {"300 K": [5, 5, 5, 6], "600 K": [9, 9, 9, 11], "900 K": [14, 14, 14, 16]}}, "conductivity_over_relaxation_time_1e18_per_ohm_m_s": {"300 K": [240, 240, 250, 260], "600 K": [240, 240, 250, 250], "900 K": [240, 240, 240, 250]}, "conductivity_over_relaxation_time_by_axis_1e18_per_ohm_m_s": {"a": {"300 K": [300, 300, 300, 300], "600 K": [300, 300, 300, 300], "900 K": [300, 300, 300, 300]}, "b": {"300 K": [390, 390, 390, 410], "600 K": [380, 380, 380, 400], "900 K": [380, 380, 380, 400]}, "c": {"300 K": [51, 51, 52, 53], "600 K": [52, 52, 53, 54], "900 K": [53, 53, 54, 55]}}, "undoped_seebeck_coefficient_microvolt_per_K": {"300 K": 8, "600 K": 15, "900 K": 20}, "undoped_seebeck_coefficient_with_scattering_by_density_of_states_microvolt_per_K": {"300 K": 18, "600 K": 28, "900 K": 32}, "undoped_seebeck_coefficient_by_axis_microvolt_per_K": {"a": {"300 K": 3, "600 K": 5, "900 K": 7}, "b": {"300 K": 12, "600 K": 23, "900 K": 31}, "c": {"300 K": 5, "600 K": 9, "900 K": 14}}, "undoped_conductivity_over_relaxation_time_1e18_per_ohm_m_s": {"300 K": 240, "600 K": 240, "900 K": 240}, "undoped_conductivity_over_relaxation_time_by_axis_1e18_per_ohm_m_s": {"a": {"300 K": 300, "600 K": 300, "900 K": 300}, "b": {"300 K": 390, "600 K": 380, "900 K": 380}, "c": {"300 K": 51, "600 K": 52, "900 K": 53}}, "undoped_carriers_of_each_sign_per_cm3": {"300 K": 3.9e+21, "600 K": 4e+21, "900 K": 4.1e+21}, "fermi_level_below_the_valence_band_top_eV": {"300 K": [0.49, 0.49, 0.49, 0.53], "600 K": [0.49, 0.49, 0.49, 0.53], "900 K": [0.5, 0.5, 0.5, 0.54]}, "conductivity_mass_in_electron_masses": {"300 K": [0.84, 0.84, 0.84, 0.87], "600 K": [0.86, 0.86, 0.86, 0.89], "900 K": [0.88, 0.88, 0.89, 0.91]}, "seebeck_mass_in_electron_masses": {"300 K": [1.5, 1.5, 1.5, 1.4], "600 K": [1.6, 1.6, 1.5, 1.4], "900 K": [1.5, 1.5, 1.5, 1.4]}, "highest_power_factor_over_relaxation_time_1e10_W_per_m_K2_s": {"300 K": 1.4, "600 K": 5.4, "900 K": 9.7}, "doping_at_that_power_factor_per_cm3": {"300 K": 1e+17, "600 K": 1e+17, "900 K": 1e+17}, "seebeck_coefficient_at_that_power_factor_microvolt_per_K": {"300 K": 8, "600 K": 15, "900 K": 20}, "overlap_of_these_bands_eV": 1.28}, "ground_state": {"method": "r²SCAN", "program": "dft", "energy_above_hull_meV_per_atom": 0, "magnetic_order": "none"}, "notes_on_the_results": {"notes": ["The undoped crystal's own electrons and holes change the coefficient by 10 μV/K or more up to 10²¹ per cm³ at 300 K, up to 10²¹ at 600 K and up to 10²¹ at 900 K, and the second set's often at heavier doping and lower temperature too. Those values hang on the overlap, and on giving electrons and holes the same relaxation time. r²SCAN can close a real gap.", "The bands have an overlap of 1.28 eV, against an overlap of 1.31 eV without spin–orbit coupling. A narrow gap or an overlap can change much with the method, and these results with it.", "Within 0.3 eV of their top, the valence bands have maxima at a point near k = (0.06, 0, 0) (2 valleys) and at a point near k = (0.1, 0.23, 1) (4 valleys, 0.13 eV lower). Here k is in the reciprocal axes of the conventional cell. Valleys with a barrier of under 15 meV between them count as one.", "BoltzTraP2 interpolated the bands from 681 k-points that symmetry leaves distinct, and misses further points in and around the overlap by about 3 meV.", "If the real crystal has a gap, even HSE06 may leave it too narrow or closed, since the structure was relaxed without one, which can move the bonds that set it.", "The undoped values hang on the overlap, and the coefficient above all on the assumption that electrons and holes have the same relaxation time.", "The highest power factor is sought among the dopings of 10¹⁷ to 10²¹ per cm³ that give the coefficient the carriers' own sign, and leave the Fermi level within 0.5 eV of the overlap. At 300, 600 and 900 K it is still rising at one of those limits. At 300, 600 and 900 K its coefficient is under 100 μV/K in size, so the carriers' own conduction of heat would leave a poor thermoelectric."]}, "run_times": {"this_property": ["r²SCAN+SOC single point with band energies, 4 runs (8 atoms, 576 k-points): from 16 s (bands at 80 k-points) to 23 s (bands at 255 k-points) on 16 vCPUs (AMD EPYC), summing to 78 s.", "BoltzTraP2, band interpolation and Boltzmann transport (8 atoms, 8 bands, 681 irreducible k-points): 33 s on 4 vCPUs (AMD EPYC).", "BoltzTraP2, band interpolation and search for valleys (8 atoms, 8 bands, 681 irreducible k-points): 28 s on 4 vCPUs (AMD EPYC).", "Together these used 25 vCPU-minutes."]}}